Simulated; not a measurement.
{"film": "amorphous In–Ga–Zn oxide (In:Ga:Zn = 1:3:2)", "atoms_in_a_cell": {"In": 12, "Ga": 36, "Zn": 24, "O": 96}, "method": "Plane-wave PAW calculations in our DFT code, on periodic amorphous cells of about 72 metal atoms, which a learned potential quenched and r²SCAN relaxed. The other methods are single points there, and the nuclei are at rest. DD-PBE0 has 1/ε∞ of exact exchange, and HISS is a double range-separated hybrid. DD-RSH-CAM has Thomas and Fermi's range here, counting the d shells, which isn't fitted to ε(q) as the published method's is. In the gaps that share is 0.294 and that range 1.29 Å⁻¹, while for ε∞ DD-PBE0's share is 1.11 over r²SCAN's ε∞ of the cell. The structures are from the one k-point (¼, ¼, ¼), and the levels and masses from a 2×2×2 mesh that includes Γ. Permittivities are by perturbation theory, with the field on a shifted 2×2×2 mesh. The middle of the smooth cutoff is at 540 eV, or 510 in the hybrids and 570 in TASK, and the ageing's trials were at 330.", "film's_making": "The film is modelled by 8 cubic, periodic and stoichiometric cells of 168 atoms, with no surface and no hydrogen of their own. A learned potential cooled each from a melt, at 10 K/ps from 1,900 to 700 K, at no pressure. r²SCAN relaxed the cells to zero pressure, though a cube keeps a shear stress of about 1 GPa, and aged them: it put a vacancy (neutral, and +2) or a proton at each O, or a hydride beside each metal atom, relaxed, undid that and relaxed again, and kept any form that was over 0.04 eV lower with no O–O or metal–metal bond. A wider search can still find lower ones. A sputtered or ALD film isn't made so, and its structure may differ.", "definitions": "The gap is from the highest filled level to the lowest empty one. The former is a localised tail state, so it isn't a Tauc gap. An edge's zero is the electrostatic potential within 0.5 Å of the O nuclei, less the free atom's, as a mean. It depends on the PAW datasets, so only changes between films in one method mean anything. Those aren't band offsets, since the zero moves with O's neighbours, as a core level does. The mass is the mean of three at the conduction band's minimum, with no carriers. The ions' part is harmonic and at fixed strain, and one soft mode can raise it greatly, so a film's is its cells' median. A metal atom is bonded to each O within 2.65 Å for In, 2.4 for Ga and 2.5 for Zn. The number of atoms that a state is spread over is the inverse of the sum of their shares' squares. Bragg strength is the mean of the three largest |⟨exp(ik·r)⟩|², and crystal-like atoms are counted by Steinhardt's q₆, each for the more ordered of the cations and the anions. A cell that passed 0.35 or 25% was dropped.", "known_errors": "In one cell of InGaZnO₄, Γ alone gave gaps within 0.05 eV (1.1%) of this mesh's in r²SCAN, TASK, HSE06, PBE0, DD-RSH-CAM and G₀W₀, and finer meshes raised r²SCAN's ε∞ by 0.4%. G₀W₀'s gap there, at Γ, was 21% wider from HSE06 than from r²SCAN. Before any ageing, eight cells of InGaZnO₄ that were three times as large had mean gaps at Γ 11 ± 4% narrower in r²SCAN and 7 ± 2% in HSE06 than eight of this size (with standard errors). So the gap isn't converged in size, probably since a larger cell holds a deeper tail state. In r²SCAN those cells were 1.3 ± 0.8% denser, and their mean bonds 0.1 to 0.2% longer. For ten cells drawn at random across the films, r²SCAN in VASP (at 600 eV, with its own PAW datasets) gave gaps at Γ 1.2 to 2.7% narrower than our DFT code's, and pressures of 0.8 to 1.1 GPa, which our DFT code's stiffnesses turn into 0.8 to 1.2% more volume. With harder datasets, at 750 eV and Γ alone, one of them had −0.6 GPa.", "lab_check": "Against measured films, r²SCAN's densities of InGaZnO₄, In₂O₃ and Ga₂O₃ were 2.3% off and the peaks of six bond lengths 0.9% (root mean squares), within our bars of 5 and 2%. Ten measured gaps, of eight compositions from In:Ga:Zn 1:0:1 to Ga₂O₃, were compared with the nearest of ours. On average HSE06's were 21% too narrow, which misses our bar of 15%, r²SCAN's 56%, TASK's 25% and those of G₀W₀ on r²SCAN 6%, while HISS's were 8% too wide, DD-PBE0's 9% and DD-RSH-CAM's 34%. A measured gap is an extrapolated onset, which leaves out the tail states that set these. HSE06's changes with composition were off by 18% of the measured changes (0.14 eV), within our bar of 50%. With no bar set, for InGaZnO₄ and Ga₂O₃ the root of DD-PBE0's ε∞ was 3 to 5% under the refractive index at 620 to 980 nm, and that ε∞ with the ions' part was 1 and 10% over the static permittivity. The masses and edges weren't checked.", "cell": 5, "structure_in_r²SCAN": {"cube's_side_Å": 12.8947, "positions_Å": ["In 12.165 2.557 2.853", "In 7.365 0.213 7.486", "In 10.445 7.870 5.030", "In 6.710 4.989 1.395", "In 12.694 9.802 3.262", "In 1.412 2.143 6.232", "In 5.109 8.531 0.979", "In 10.029 11.159 5.690", "In 10.461 11.734 11.461", "In 4.415 1.153 6.377", "In 0.157 4.276 10.598", "In 0.848 1.025 12.823", "Ga 8.495 10.657 8.743", "Ga 9.384 1.849 9.591", "Ga 0.708 4.918 0.842", "Ga 8.029 3.263 12.055", "Ga 4.332 6.580 6.697", "Ga 10.614 4.456 0.234", "Ga 5.231 4.328 11.042", "Ga 4.693 3.017 3.596", "Ga 11.806 3.183 7.638", "Ga 2.382 11.572 4.866", "Ga 1.830 7.343 4.865", "Ga 7.660 10.328 3.995", "Ga 3.186 3.919 8.379", "Ga 12.785 10.686 9.626", "Ga 10.735 12.554 1.698", "Ga 6.159 1.370 1.460", "Ga 7.703 8.553 6.375", "Ga 12.826 9.357 12.602", "Ga 11.883 7.714 8.306", "Ga 10.048 9.602 1.529", "Ga 4.555 7.724 9.506", "Ga 3.101 6.064 12.270", "Ga 7.184 6.552 11.793", "Ga 9.670 4.997 3.196", "Ga 5.283 10.733 9.459", "Ga 4.510 6.174 3.612", "Ga 7.649 11.422 1.306", "Ga 7.329 0.432 4.492", "Ga 8.957 7.686 9.387", "Ga 2.632 10.061 8.012", "Ga 6.134 2.414 9.189", "Ga 12.251 5.029 5.296", "Ga 2.591 12.007 10.740", "Ga 11.479 7.091 1.699", "Ga 1.922 4.339 3.469", "Ga 12.418 0.045 4.497", "Zn 6.861 3.178 6.273", "Zn 4.617 11.407 2.815", "Zn 1.143 5.738 7.428", "Zn 11.623 7.244 11.424", "Zn 6.757 5.578 8.595", "Zn 1.813 7.928 1.720", "Zn 12.811 10.393 6.500", "Zn 10.914 1.781 12.084", "Zn 3.469 3.177 0.735", "Zn 2.421 1.174 2.993", "Zn 5.175 11.357 12.590", "Zn 4.553 8.877 4.575", "Zn 0.307 1.058 9.599", "Zn 7.215 5.701 4.841", "Zn 11.258 0.246 7.795", "Zn 2.792 2.303 10.564", "Zn 8.841 1.973 2.049", "Zn 10.043 4.957 9.884", "Zn 8.050 9.648 11.795", "Zn 9.494 2.859 5.354", "Zn 1.711 7.627 10.008", "Zn 9.463 5.570 6.835", "Zn 5.247 10.954 6.230", "Zn 2.279 11.170 1.181", "O 6.358 3.831 7.997", "O 7.723 1.411 9.099", "O 7.045 2.898 0.814", "O 11.655 4.316 9.069", "O 6.624 10.049 0.147", "O 4.286 10.852 7.888", "O 8.331 6.982 5.780", "O 0.462 4.081 6.624", "O 11.264 10.863 2.146", "O 8.135 1.516 5.847", "O 4.353 4.666 12.597", "O 10.863 3.999 6.212", "O 1.460 8.551 3.563", "O 2.852 2.865 4.041", "O 6.068 12.652 5.760", "O 5.473 2.488 5.118", "O 12.358 9.542 8.226", "O 8.327 8.890 8.097", "O 1.740 3.629 9.475", "O 11.192 8.386 0.308", "O 1.401 5.221 12.057", "O 3.366 7.882 5.780", "O 0.311 6.584 1.552", "O 3.405 6.695 10.581", "O 8.550 11.928 4.504", "O 8.946 9.434 5.230", "O 0.011 1.635 7.745", "O 3.168 2.655 7.096", "O 12.142 10.493 11.356", "O 10.736 7.652 9.771", "O 3.095 5.521 7.525", "O 12.668 2.181 11.236", "O 6.491 11.423 2.984", "O 0.861 1.521 1.934", "O 9.337 10.673 0.112", "O 4.951 7.845 3.013", "O 10.942 8.354 2.905", "O 0.651 11.537 4.125", "O 9.162 10.449 10.370", "O 2.629 2.037 12.409", "O 4.490 1.992 2.033", "O 9.238 3.374 10.611", "O 5.440 1.051 8.130", "O 10.344 1.934 8.050", "O 0.516 8.025 11.495", "O 0.882 9.701 1.233", "O 8.237 7.831 11.082", "O 11.985 12.327 9.419", "O 4.018 10.711 4.665", "O 12.201 3.728 0.942", "O 5.098 4.650 2.755", "O 8.044 5.084 12.556", "O 0.417 6.607 5.726", "O 11.630 0.164 0.139", "O 6.478 2.960 11.019", "O 9.659 2.866 0.297", "O 6.283 6.897 0.466", "O 11.241 5.317 11.609", "O 6.814 11.349 8.631", "O 8.946 0.024 1.545", "O 6.315 12.702 0.566", "O 9.250 11.841 7.537", "O 10.013 3.154 3.298", "O 0.117 4.325 3.725", "O 8.405 9.834 2.361", "O 5.348 5.956 5.260", "O 11.625 9.662 5.178", "O 9.790 0.696 10.954", "O 5.532 9.084 10.200", "O 7.144 1.517 3.051", "O 1.751 10.736 9.586", "O 10.273 5.713 1.542", "O 1.783 12.042 12.411", "O 7.900 5.396 3.048", "O 10.819 7.095 6.959", "O 2.676 0.392 5.522", "O 8.707 5.936 8.760", "O 5.535 7.055 8.004", "O 0.406 6.704 8.889", "O 11.736 12.250 6.110", "O 4.101 10.374 1.116", "O 2.154 0.633 9.866", "O 3.268 7.392 0.629", "O 1.788 10.570 6.465", "O 10.799 5.916 4.322", "O 2.869 12.222 2.789", "O 6.393 9.488 5.417", "O 0.138 1.723 4.699", "O 2.708 5.926 3.969", "O 4.345 3.337 9.738", "O 2.964 8.395 8.673", "O 11.220 0.611 3.200", "O 2.222 4.353 1.671", "O 4.405 11.640 10.844", "O 6.082 5.867 10.469", "O 8.276 4.354 5.755"], "greatest_shear_stress_from_being_held_cubic_GPa": 1.4}, "network_in_r²SCAN": {"percent_of_atoms_by_their_number_of_bonds": {"In": {"5": 58, "6": 42}, "Ga": {"4": 78, "5": 19, "6": 3}, "Zn": {"4": 88, "5": 12}, "O": {"2": 1, "3": 68, "4": 31}}, "bonds'_quartiles_Å": {"In–O": [2.092, 2.151, 2.231], "Ga–O": [1.835, 1.861, 1.895], "Zn–O": [1.935, 1.977, 2.034]}, "percent_of_linked_polyhedra_that_share": {"a corner": 86, "an edge": 14, "a face": 0}, "radius_of_a_cell's_widest_void_to_the_nuclei_Å": 2.7, "Bragg_strength": 0.13, "percent_of_crystal-like_atoms": 0, "mean_Bader_charges_e": {"In": 1.97, "Ga": 1.95, "Zn": 1.32, "O": -1.31}}, "edge_states_in_HSE06": {"highest_filled": {"atoms_that_it_is_spread_over": 7, "percent_on": {"In": 1, "Ga": 1, "Zn": 14, "O": 84}}, "lowest_empty": {"atoms_that_it_is_spread_over": 150, "percent_on": {"In": 13, "Ga": 21, "Zn": 15, "O": 51}}}, "warnings_on_these_values": ["permittivities: soft_polar_mode"], "values": {"gap, in eV": {"r²SCAN": 1.63, "TASK": 2.69, "HSE06": 2.81, "HISS": 3.77, "DD-PBE0": 3.96, "DD-RSH-CAM": 4.77, "G₀W₀ on r²SCAN": 3.42}, "valence edge against a reference at the O atoms, in eV": {"r²SCAN": -10.07, "TASK": -10.57, "HSE06": -10.94, "HISS": -11.97, "DD-PBE0": -11.68, "DD-RSH-CAM": -12.5}, "conduction edge against a reference at the O atoms, in eV": {"r²SCAN": -8.44, "TASK": -7.88, "HSE06": -8.12, "HISS": -8.2, "DD-PBE0": -7.72, "DD-RSH-CAM": -7.73}, "electron's effective mass, in m₀": {"r²SCAN": 0.258, "TASK": 0.317, "HSE06": 0.283}, "optical permittivity ε∞": {"r²SCAN": 3.75, "DD-PBE0": 3.36}, "ions' part of the static permittivity": {"r²SCAN": 7.9}, "density, in g/cm³": {"r²SCAN": 5.42}, "mean In–O bond, in Å": {"r²SCAN": 2.169}, "mean Ga–O bond, in Å": {"r²SCAN": 1.88}, "mean Zn–O bond, in Å": {"r²SCAN": 2.002}, "mean number of bonds of In": {"r²SCAN": 5.42}, "mean number of bonds of Ga": {"r²SCAN": 4.25}, "mean number of bonds of Zn": {"r²SCAN": 4.12}, "mean number of bonds of O": {"r²SCAN": 3.3}}, "ageing_in_r²SCAN": {"trials": 643, "of_which_lowered_the_cell": 5, "lower_forms_taken": 4, "each_cell's_fall_in_energy_eV": [0.31], "like_trials_afterwards_at_random_sites": 24, "falls_of_over_0.04_eV_in_those": []}, "note_on_the_runs": "A run of the ageing, or of its test, holds dozens to hundreds of relaxations, of which only the longest gives the steps and atoms below. A figure in a warning there is one run's.", "run_times": ["anneals by molecular dynamics, and relaxations with a learned potential, and not DFT, 7 runs (168 atoms): 122 to 1,070 s each on one shared H100.", "r²SCAN relaxation of the atoms and the volume, in our DFT code, 3 runs (168 atoms): 12 to 14 s each on one H200.", "r²SCAN relaxations that age the cell, in our DFT code, 3 runs (167 to 169 atoms): 156 to 1,212 s each on one H200.", "permittivities by perturbation theory, in r²SCAN and then DD-PBE0, in our DFT code (168 atoms): 168 s on one H200.", "single points in r²SCAN, TASK, HSE06, HISS, DD-PBE0, DD-RSH-CAM, with the search for lower states, in our DFT code (168 atoms): 195 s on one H200.", "G₀W₀ on r²SCAN, in our DFT code (168 atoms): 45 s on one H200.", "effective masses by perturbation theory, in r²SCAN, TASK and HSE06, in our DFT code (168 atoms): 24 s on one H200.", "r²SCAN relaxations that test the cell's ageing, in our DFT code (167 atoms): 93 s on one H200."]}